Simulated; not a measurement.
{"formula": "KGd(CO3)2", "space_group": "C2/c", "property": "relaxed structure and formation energy", "method": {"name": "r²SCAN", "program": "dft", "known_error": "On oxides and halides in our tests, it missed measured formation enthalpies by 0.07 eV per atom and volumes by 1% on average. Its competing phases and elements may have used any of our builds. Put on one zero, their energies agreed within 0.13 meV per atom in nine of ten, but about one magnetic run in fifty ended in another state."}, "notes": ["A learned potential took the relaxation's first steps, and DFT finished it. No distortion of lower symmetry was looked for, except any that an order of spins or orbitals brings, so the crystal may be unstable against one.", "The hull is built from a list of measured and predicted phases of these elements, in the same method. Most of those were relaxed by a learned potential and then loosely by DFT, which in a few left the potential's cell as it was.", "A label such as O1 counts that element's sites, in the structure's order.", "Our list of phases has no other structure of this formula, so none was compared.", "The gap in r²SCAN is typically 20 to 30% too narrow, by our tests.", "r²SCAN can choose the wrong magnetic order, or give one to a crystal that really has none."], "caution": "Some of these results are doubtful; see the notes after them.", "structure": {"cell": {"a": 8.458, "b": 9.683, "c": 6.962, "beta": 110.51}, "sites": [["K", "4e", 0, 0.1261, 0.25], ["Gd", "4e", 0, 0.5967, 0.25], ["C", "8f", 0.233, 0.3777, 0.2598], ["O", "8f", 0.0879, 0.3834, 0.1094], ["O", "8f", 0.173, 0.2277, 0.7151], ["O", "8f", 0.229, 0.0192, 0.6171]], "relaxed_in": "r²SCAN", "before_relaxation": {"source": "a calculated one from the Materials Project", "space_group": "C2/c", "cell": {"a": 8.575, "b": 9.766, "c": 7.12, "beta": 110.73}, "sites": [["K", "4e", 0, 0.122, 0.25], ["Gd", "4e", 0, 0.5952, 0.25], ["C", "8f", 0.2316, 0.3757, 0.2535], ["O", "8f", 0.0861, 0.3834, 0.1055], ["O", "8f", 0.175, 0.2294, 0.7257], ["O", "8f", 0.2299, 0.0226, 0.6217]]}}, "values": {"formation_energy_eV_per_atom": -2.293, "energy_above_hull_meV_per_atom": 0, "cohesive_energy_eV_per_atom": 6.01, "band_gap_eV": 4.39, "gap_is_direct": false, "least_direct_gap_eV": 4.42, "density_g_per_cm3": 3.94, "volume_Å3_per_atom": 13.35, "magnetic_order": "antiferromagnetic", "kind_of_order_is_decided_in_this_method": false, "net_moment_μB_per_formula_unit": 0.0, "dimensions_of_bonding": 3, "is_polar": false, "nearest_neighbours_Å": {"C–O": 1.27, "Gd–O": 2.31, "K–O": 2.8}, "neighbours": {"K": "10 O at 2.80 to 3.20 Å [2 more O at 3.77 Å]", "Gd": "8 O at 2.31 to 2.51 Å", "C": "3 O (1 at 1.27, 1 at 1.28 and 1 at 1.31 Å)", "O1": "1 C at 1.31 Å, 2 Gd at 2.36 and 2.51 Å and 1 K at 2.87 Å", "O2": "1 C at 1.27 Å, 1 Gd at 2.31 Å and 2 K at 3.04 and 3.20 Å", "O3": "1 C at 1.28 Å, 1 Gd at 2.43 Å and 2 K at 2.80 and 2.81 Å"}, "shortest_distances_of_other_pairs_Å": {"K–C": 3.12, "Gd–Gd": 3.95}, "lowest_mixture_of_other_formulas": [{"formula": "Gd2(CO3)3", "space_group": "I2_13", "share_of_atoms": 0.7, "formation_energy_eV_per_atom": -2.402, "structure_is_by_analogy": true}, {"formula": "K2CO3", "space_group": "P2_1/c", "share_of_atoms": 0.3, "formation_energy_eV_per_atom": -1.914, "structure_is_from": "the Materials Project"}], "energy_above_that_mixture_meV_per_atom": -37}, "notes_on_the_results": {"notes": ["The lowest orders that were compared lie within 1 meV per magnetic atom of each other, so in this method the crystal would order only below about 10 K, if at all, unless other pairs of spins couple more strongly.", "Through its 8 O, Gd shares edges with 2 Gd and 2 C, and corners with 4 C. Through its 3 O, C shares an edge with 1 Gd, and corners with 2 Gd. That count leaves out K.", "The formation energy is relative to bcc K, ferromagnetic hcp Gd, graphite and O₂ molecules.", "The relaxed crystal is itself among the listed phases, one from the Materials Project, and the Materials Project or the COD lists a sample in its space group.", "The magnetic order is undecided, since the lowest states are too close to rank with confidence.", "The band gap is indirect, from the zone-boundary point k = (0, 1, 0) to the zone-boundary point k = (0, 0, 0.5). The least direct gap lies at the zone-boundary point k = (0, 1, 0). Here k is in the reciprocal axes of the conventional cell."]}, "run_times": {"relaxation_and_ground_state": ["r²SCAN single point, 5 runs (20 atoms, spin-polarised): from 14 s to 24 s (both of those: 45 k-points, light settings) on 4 vCPUs (AMD EPYC), summing to 91 s.", "r²SCAN single point, 12 runs (spin-polarised): from 6 s (20 atoms, 50 k-points, light settings) to 26 s (20 atoms, 160 k-points) on 16 vCPUs (AMD EPYC), summing to 2.2 min.", "r²SCAN relaxation (20 atoms, 45 k-points, spin-polarised, 6 steps): 13 s on 16 vCPUs (AMD EPYC).", "r²SCAN single point with band energies, 2 runs (20 atoms, 160 k-points, spin-polarised): 36 s (bands at 44 k-points) and 41 s (bands at 90 k-points) on 16 vCPUs (AMD EPYC).", "Together these used 65 vCPU-minutes."]}}